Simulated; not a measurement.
{"reaction": "Hf(NMe2)4(OH2) → Hf(NMe2)4 + H2O", "what": "Loss of OH2 from aquatetrakis(dimethylamido)hafnium as a neutral molecule, in the gas", "ligands": {"NMe2": "dimethylamido", "OH2": "aqua"}, "about": "Each species is calculated as one uncharged molecule in vacuum, in its lowest form found, whatever its form in a real solid, liquid or vapour. Molecules are chosen to fill series, and some have never been made.", "series": ["Loss of OH2 from M(NMe2)4(OH2) as a neutral molecule, in the gas", "Loss of L from Hf(NMe2)4L as a neutral molecule, in the gas", "Loss of OH2 from Hf(OH2)Z4 as a neutral molecule, in the gas"], "method": {"program": "The DFT code, in Gaussian basis sets, with all electrons and scalar relativity (X2C).", "structures": "Shapes, conformers and spins were searched with the learned potential OrbMol-v2. The lowest few of each spin were then relaxed in PBE0-D3(BJ), which also gave the harmonic vibrations. That used x2c-TZVPPall on C and H, and the energies' basis on other atoms.", "energies": "Single points on those structures, each with a search for lower electronic states, in x2c-TZVPPall (quadruple zeta from K on) with added diffuse functions, and with no counterpoise correction. Open shells are unrestricted, and so is a singlet where that lowers it. Each species has the spin that is lowest in ωB97M-V, which is the main method. ωB97M(2) is a double hybrid.", "CCSD(T)": "On restricted Hartree–Fock orbitals, in x2c-TZVPPall, plus MP2's change on going to x2c-QZVPPall with added diffuse functions. Hf to Hg instead have cc-pwCVTZ-PP and cc-pwCVQZ-PP, with core potentials. The valence is correlated, with any shells just under it, and the rest is frozen. It isn't extrapolated to a complete basis.", "thermal_terms": "An ideal gas at 1 bar, of rigid rotors with PBE0-D3(BJ)'s unscaled harmonic vibrations. The entropy of modes under about 100 cm⁻¹ is damped by Grimme's formula. Only one conformer counts, so entropies and free energies of floppy molecules are rough. All the methods share these terms, and the spin–orbit shift.", "charges_and_bond_orders": "Intrinsic charges and spin populations come from the DFT code's own form of intrinsic atomic orbitals, and bond orders are Wiberg–Mayer indices in similar orbitals.", "spin_orbit_coupling": "Its shift is that of self-consistent two-component PBE0, in a triple-zeta basis with spin–orbit core potentials on heavy atoms. A light degenerate radical has its first-order lowering instead, and a free F, Cl or Br atom has its hydride's shift plus that lowering (an atom's from the DFT code's built-in PBE atom)."}, "check_against_measurements": "This reaction counts as unchecked, as the check had too few cases like it. On 25 measured binding enthalpies of neutral ligands (mostly CO on transition metals, and amines and ethers on group 13), ωB97M-V is off by a mean of 13 kJ/mol (12%), and misses the marks that were set beforehand.", "check_of_the_search": "Of 139 random reactions that were searched again, with 2.5 times the effort and other random starts, 0 of 263 species and 2 of 32 saddles came out over 4 kJ/mol lower. The largest fall in a barrier was 41 kJ/mol (13%). The reaction enthalpies moved by a mean of 0.1 kJ/mol (0.04%). That leaves out 1 whose repeat hadn't ended.", "doubts": ["Some of these results are doubtful; see the notes after them."], "products_less_reactants": {"enthalpy_at_298_K_kJ_per_mol": {"ωB97M-V": 31.7, "PBE0-D3(BJ)": 27.4, "r²SCAN-D4": 31.2, "ωB97M(2)": 30.4, "CCSD(T)": 30.1}, "agreement": "The 5 values agree on its sign. They span 4 kJ/mol, or 14% of ωB97M-V's.", "its_parts_kJ_per_mol": {"ωB97M-V electronic energy": 38.2, "spin–orbit shift": -0.2, "PBE0-D3(BJ) zero-point energy": -10.3, "heating to 298 K": 4.1}, "PBE0-D3(BJ)_entropy_at_298_K_J_per_mol_K": 149, "ωB97M-V_Gibbs_energy_at_1_bar_kJ_per_mol": {"298 K": -13, "500 K": -42, "700 K": -70}, "D3(BJ)_dispersion's_part_of_PBE0's_value_kJ_per_mol": 13.7}, "the_broken_bond_in_PBE0-D3(BJ)": {"ligand": "OH2", "distances_Å": {"Hf–O": 2.549}, "bond_order": 0.18, "relaxed_force_constant_N_per_m": 24, "ligand's_intrinsic_charge_e": 0.03, "ligand's_Bader_charge_e": -0.02, "electronic_energy_to_part_the_unrelaxed_fragments_kJ_per_mol": 59, "their_relaxation_afterwards_kJ_per_mol": {"the rest": -23, "the ligand": -2}}, "ceilings_on_the_rate": {"method": "A rough ceiling, as no path was searched: the equilibrium constant, times the rate at which the two products would rejoin if every collision of hard spheres 5 Å across did so, and at most kT/h. A barrier to rejoining, a change of spin or the need to line up makes the real rate lower, perhaps by powers of ten. It's the forward rate alone, in the high-pressure limit, so a small molecule at a reactor's pressure can be far slower, and a surface far faster. The rates aren't checked against measurements, and an error of 10 kJ/mol changes one 8-fold at 300 °C. The methods share their entropies, whose error can be tenfold too, and isn't in the spread.", "200 °C": "In every method it's at the cap that kT/h sets, 10^13.0 per s, so the energies don't limit it.", "300 °C": "In every method it's at the cap that kT/h sets, 10^13.1 per s, so the energies don't limit it.", "400 °C": "In every method it's at the cap that kT/h sets, 10^13.1 per s, so the energies don't limit it."}, "species": [{"species": "Hf(NMe2)4(OH2)", "name": "aquatetrakis(dimethylamido)hafnium", "formula": "C8H26HfN4O", "spin": "singlet", "starts_relaxed": {"by the learned potential": 56, "by DFT, until clearly higher": 4}, "in_PBE0-D3(BJ)": {"bonds_to_the_centre": [{"ligand": "NMe2", "count": 2, "distances_Å": {"Hf–N": 2.046}, "bond_order": 0.95, "relaxed_force_constant_N_per_m": 287, "ligand's_intrinsic_charge_e": -0.34}, {"ligand": "NMe2", "count": 1, "distances_Å": {"Hf–N": 2.089}, "bond_order": 0.8, "relaxed_force_constant_N_per_m": 187, "ligand's_intrinsic_charge_e": -0.38}, {"ligand": "NMe2", "count": 1, "distances_Å": {"Hf–N": 2.061}, "bond_order": 0.9, "relaxed_force_constant_N_per_m": 260, "ligand's_intrinsic_charge_e": -0.38}, {"ligand": "OH2", "count": 1, "distances_Å": {"Hf–O": 2.549}, "bond_order": 0.18, "relaxed_force_constant_N_per_m": 24, "ligand's_intrinsic_charge_e": 0.03}], "angles_degrees": {"N–Hf–N": [97, 101, 102, 115, 117, 119], "N–Hf–O": [72, 81, 86, 169]}, "centre's_charge_e": {"intrinsic": 1.4, "Bader": 2.49}, "dipole_moment_D": 1.51, "highest_filled_level_eV": -5.58, "orbital_gap_eV": 5.15, "zero_point_energy_kJ_per_mol": 918.5, "entropy_at_298_K_J_per_mol_K": 672, "strongest_harmonic_infrared_bands_[cm⁻¹,km/mol]": [[727, 219], [985, 341], [2959, 831], [2986, 302], [3442, 315]], "atoms_Å": "Hf 0.000 0.000 0.000; C -2.194 -0.722 2.041; N -1.688 -0.919 0.703; C -2.486 -1.888 -0.006; H -2.205 -1.660 2.615; H -3.228 -0.343 2.029; H -1.581 -0.004 2.588; H -2.129 -2.026 -1.028; H -3.538 -1.573 -0.073; H -2.475 -2.868 0.495; C 0.789 2.713 -1.282; N -0.287 1.949 -0.696; C -1.377 2.797 -0.272; H 1.614 2.059 -1.582; H 1.198 3.456 -0.581; H 0.466 3.266 -2.178; H -1.812 3.360 -1.111; H -2.177 2.202 0.175; H -1.055 3.538 0.475; C 2.845 -0.894 -0.810; N 1.430 -1.134 -0.957; C 1.180 -2.313 -1.745; H 3.333 -0.710 -1.780; H 3.026 -0.024 -0.175; H 3.360 -1.751 -0.351; H 1.570 -2.219 -2.772; H 0.110 -2.527 -1.814; H 1.658 -3.204 -1.312; C 1.249 1.759 2.322; N 0.975 0.484 1.721; C 1.463 -0.607 2.529; H 0.873 2.569 1.696; H 2.328 1.920 2.470; H 0.777 1.854 3.313; H 1.251 -1.572 2.055; H 0.993 -0.623 3.524; H 2.551 -0.551 2.682; O -1.100 -0.152 -2.294; H -0.979 0.809 -2.137; H -0.423 -0.402 -2.927"}}, {"species": "Hf(NMe2)4", "name": "tetrakis(dimethylamido)hafnium (TDMAH)", "formula": "C8H24HfN4", "spin": "singlet", "starts_relaxed": {"by the learned potential": 32, "by DFT, until clearly higher": 2}, "in_PBE0-D3(BJ)": {"bonds_to_the_centre": [{"ligand": "NMe2", "count": 4, "distances_Å": {"Hf–N": 2.037}, "bond_order": 0.95, "relaxed_force_constant_N_per_m": 295, "ligand's_intrinsic_charge_e": -0.35}], "angles_degrees": {"N–Hf–N": [109, 110]}, "centre's_charge_e": {"intrinsic": 1.38, "Bader": 2.45}, "dipole_moment_D": 0.01, "highest_filled_level_eV": -5.77, "orbital_gap_eV": 5.47, "zero_point_energy_kJ_per_mol": 851.6, "entropy_at_298_K_J_per_mol_K": 632, "strongest_harmonic_infrared_bands_[cm⁻¹,km/mol]": [[989, 544], [1214, 177], [1290, 211], [2962, 997], [2994, 418]], "atoms_Å": "Hf 0.000 0.000 0.000; C -2.978 0.730 -0.700; N -1.653 0.371 -1.131; C -1.562 0.243 -2.564; H -3.298 1.694 -1.122; H -3.725 -0.018 -1.006; H -3.022 0.812 0.388; H -2.258 -0.514 -2.956; H -0.553 -0.059 -2.868; H -1.789 1.190 -3.077; C 2.290 -1.946 -0.928; N 0.897 -1.706 -0.658; C 0.079 -2.859 -0.944; H 2.461 -2.215 -1.982; H 2.885 -1.056 -0.715; H 2.688 -2.770 -0.318; H -0.980 -2.644 -0.759; H 0.353 -3.722 -0.319; H 0.166 -3.176 -1.994; C 2.376 1.677 0.791; N 1.301 1.558 -0.163; C 1.300 2.635 -1.117; H 2.343 0.863 1.524; H 2.324 2.622 1.354; H 3.363 1.642 0.306; H 0.472 2.526 -1.822; H 1.192 3.615 -0.628; H 2.233 2.668 -1.699; C -0.897 0.944 2.714; N -0.543 -0.226 1.950; C -0.604 -1.430 2.736; H -0.818 1.850 2.104; H -1.929 0.893 3.092; H -0.238 1.082 3.585; H -0.325 -2.298 2.136; H 0.078 -1.389 3.599; H -1.614 -1.607 3.134"}}, {"species": "H2O", "name": "water", "formula": "H2O", "smiles": "O", "spin": "singlet"}], "notes_on_the_results": {"doubts": ["By the learned potential, Hf(NMe2)4(OH2) has a rearranged form, with 1 O–H bond broken and 1 N–H bond formed, that is about 74 kJ/mol lower. The values are for the intact form."]}, "run_times": ["search over shapes, conformers and spins, with the learned potential OrbMol-v2, 3 runs (3 to 40 atoms): 13 to 783 s each on 4 vCPUs (AMD EPYC).", "PBE0-D3(BJ) relaxations and vibrations, in the DFT code, 2 runs (37 to 40 atoms): 608 to 1,153 s each on 16 vCPUs (AMD EPYC).", "single points in four functionals, with PBE0's charges and bond orders, in the DFT code, 2 runs (37 to 40 atoms): 178 to 403 s each on 16 vCPUs (AMD EPYC).", "PBE0-D3(BJ) relaxations and vibrations, in the DFT code (3 atoms): 7 s on 4 vCPUs (AMD EPYC).", "single points in four functionals, with PBE0's charges and bond orders, in the DFT code (3 atoms): 13 s on 4 vCPUs (AMD EPYC).", "PBE0 single points without and with spin–orbit coupling, in the DFT code, 2 runs (37 to 40 atoms): 15 to 44 s each on 16 vCPUs (AMD EPYC).", "CCSD(T) in a triple-zeta basis, and MP2 in a quadruple-zeta one, in the DFT code, 2 runs (37 to 40 atoms): 112 to 185 s each on one H100.", "PBE0 single points without and with spin–orbit coupling, in the DFT code (3 atoms): 3 s on 4 vCPUs (AMD EPYC).", "CCSD(T) in a triple-zeta basis, and MP2 in a quadruple-zeta one, in the DFT code (3 atoms): 3 s on 4 vCPUs (AMD EPYC).", "PBE0-D3(BJ) single points of the two unrelaxed fragments, in the DFT code (37 atoms): 42 s on 16 vCPUs (AMD EPYC)."]}